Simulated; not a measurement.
{"formula": "LaMgGa3", "space_group": "Cmcm", "property": "optical response and colour of a metal", "method": {"name": "r²SCAN", "program": "dft", "known_error": "In our tests on 21 metals, its reflectance near 633 nm missed the measured one by 4 percentage points in the median, but by 19 to 28 in copper, TiN and AuAl₂, and in an earlier test by 38 in VN."}, "notes": ["The spectrum is that of independent particles, without local fields or spin–orbit coupling. The free electrons' damping isn't calculated, but taken as 0.1 eV. The transitions between bands are smeared by 0.1 eV, and their lifetimes, which would smooth peaks and dips, are left out.", "A reflectance is a flat surface's at normal incidence, and the colour is that of its mirror reflection in daylight. They and ε are means over polarisations. The film is free-standing and has that mean ε, and the sunlight is AM1.5G. The sphere is far smaller than the wavelength, and a value for a range is a mean over photon energy. The dip is the lowest clear local minimum from 390 to 750 nm, and its place is only rough.", "r²SCAN misplaces the f levels of La, so the transitions from or to them are unreliable.", "The lowest plasmon is taken as the first energy at which ε₁ rises through zero with an ε₂ under 2, or under 5 if that zero is sharp. The strongest peak of energy loss can lie far higher. Over 8 eV ε₁ often grazes zero, so the plasmon can be many eV wide, and another zero could have counted. Its energy hasn't been tested against measurement."], "caution": "The crystal's structure or ground state is in some doubt; see the notes after the results.", "structure": {"cell": {"a": 4.364, "b": 24.325, "c": 4.245}, "sites": [["La", "4c", 0, 0.0783, 0.25], ["Mg", "4c", 0, 0.7946, 0.25], ["Ga", "4c", 0, 0.3722, 0.25], ["Ga", "4c", 0, 0.4747, 0.25], ["Ga", "4c", 0, 0.6831, 0.25]], "relaxed_in": "r²SCAN", "starting_structure": "a calculated one from the Alexandria database"}, "values": {"unscreened_plasma_energy_of_free_electrons_eV": 3.75, "least_unscreened_plasma_energy_over_polarisations_eV": 2.54, "polarisation_of_plasmon_and_onset": "along a", "lowest_plasmon_eV": 13.33, "interband_onset_eV": null, "reflectance_percent": {"450 nm": 53, "550 nm": 49, "633 nm": 50, "650 nm": 51}, "permittivity_at_633_nm": {"ε1": 2.1, "ε2": 19}, "dip_in_reflectance": {"wavelength_nm": 580, "reflectance_percent": 47}, "interband_ε2": {"0.5 eV": 32, "0.75 eV": 20, "1 eV": 24, "1.25 eV": 21, "1.5 eV": 23, "2 eV": 18, "3 eV": 15, "5 eV": 7.4}, "colour_CIELAB": {"L*": 76, "a*": 1, "b*": -4, "C*": 4}, "sunlight_absorbed_by_an_opaque_piece_percent": 46, "daylight_through_a_10_nm_film_percent": 24, "width_of_hyperbolic_range_eV": 0.0, "absorption_of_a_small_sphere_in_water_um2_per_um3": {"400 to 700 nm": 13, "700 to 1350 nm": 5.7}, "mean_interband_ε2_from_800_to_2500_nm": 22}, "ground_state": {"method": "r²SCAN", "program": "dft", "energy_above_hull_meV_per_atom": 13, "magnetic_order": "none"}, "notes_on_the_results": {"notes": ["The free electrons' plasma energy is 3.75 eV (4.3 along a, 2.5 along b and 4.2 along c). The plasmon is given for light polarised along a, where the crystal conducts best. That polarisation's ε₁ first rises through zero at 0.94 eV, but with an ε₂ of 15 that is too damped to count as a plasmon. The lowest zero that is sharp, or has little loss, is the plasmon at 13.33 eV.", "For light polarised along a, the ε₂ of the transitions between bands is already over 1 at 0.3 eV, the lowest energy that is looked at, so no onset is given. A clear window, in which it stays under 1 just above the plasmon, is looked for only where the plasmon lies under 5 eV.", "At 633 nm, by axis, ε is 1.6 + 13i along a, 5.5 + 18i along b and −0.99 + 24i along c. Depending on the polarisation, it reflects 45% along a, 48% along b and 57% along c, a contrast of 13 points by the unrounded values.", "The absorption of a small sphere of it in water has no strong, clear peak between 0.5 and 5 eV, but rises to 66 μm² per μm³ by 5 eV. The sphere's plasmon needs ε₁ near −3.5 and a small ε₂.", "From 3.69 eV to 4.18 eV, ε₁ is negative for one polarisation and positive for another, and that is the widest of several such stretches. But to count as hyperbolic it has to be larger in size than ε₂ in both, and no such range is 0.05 eV wide. Within that stretch it comes nearest at 4.00 eV, where ε is 0.83 + 10i along a, −0.53 + 15i along b and −4.8 + 12i along c.", "The remaining notes are on the crystal's structure and ground state.", "Another structure of this formula, one from Alexandria in space group I-4m2, lies 7 meV per atom below the crystal."]}, "run_times": {"this_property": ["r²SCAN single point with independent-particle optics (10 atoms, 288 k-points, 144-point k-mesh for the optics, 150 bands, k·p interpolation between the k-points): 2.6 min on 4 vCPUs (AMD EPYC)."]}}